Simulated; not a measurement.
{"formula": "ScRh3Al2", "space_group": "P-3m1", "property": "plasma frequency and Fermi velocity", "method": {"name": "r²SCAN", "program": "The DFT code and BoltzTraP2 26.3.1", "known_error": "In our tests on 28 metals, its plasma frequencies missed the measured ones by 13% in the median and were mostly too high, most of all in the magnets Fe and FeSn, at 1.7 and 2.6 times the measured."}, "notes": ["BoltzTraP2 interpolated the bands from 119 irreducible k-points. The sums over the Fermi surface are at 300 K, without spin–orbit coupling. The plasma frequency is Drude's, unscreened. All electrons are taken to have one mean free path λ, which isn't calculated. Correlations that make electrons heavier are left out."], "structure": {"cell": {"a": 4.317, "c": 10.598}, "sites": [["Sc", "2d", "1/3", "2/3", 0.17], ["Rh", "2c", 0, 0, 0.2606], ["Rh", "2d", "1/3", "2/3", 0.4231], ["Rh", "2d", "1/3", "2/3", 0.9151], ["Al", "1a", 0, 0, 0], ["Al", "1b", 0, 0, 0.5], ["Al", "2d", "1/3", "2/3", 0.6629]], "relaxed_in": "r²SCAN", "starting_structure": "a calculated one from the Alexandria database"}, "values": {"plasma_frequency_eV": 3.01, "rms_fermi_velocity_1e5_m_per_s": 5.42, "resistivity_times_mean_free_path_1e-16_ohm_m2": 31.8, "lowest_plasma_frequency_eV": 2.45, "highest_plasma_frequency_eV": 3.25, "resistivity_times_mean_free_path_along_best_axis_1e-16_ohm_m2": 28.3, "resistivity_times_mean_free_path_along_worst_axis_1e-16_ohm_m2": 42.5}, "ground_state": {"method": "r²SCAN", "program": "dft", "energy_above_hull_meV_per_atom": 6, "magnetic_order": "none"}, "notes_on_the_results": {"notes": ["The plasma frequency is 3.25 eV in the ab plane and 2.45 along c, with a root mean square of 3.01. On their own k-mesh, these sums have 0.17 states per eV and atom at the Fermi level.", "The resistivity times λ is 28.3 × 10⁻¹⁶ Ω m² in the ab plane and 42.5 along c, with a harmonic mean of 31.8."]}, "run_times": {"this_property": ["r²SCAN single point with band energies (12 atoms, 243 k-points, bands at 68 k-points): 18 s on 4 vCPUs (AMD EPYC).", "r²SCAN single point with band energies, 2 runs (12 atoms, 243 k-points): 9 s (bands at 119 k-points) and 18 s (bands at 320 k-points) on 16 vCPUs (AMD EPYC).", "BoltzTraP2, band interpolation and Boltzmann transport, 2 runs (12 atoms, 6 bands): 5 s (68 irreducible k-points) and 6 s (119 irreducible k-points) on 4 vCPUs (AMD EPYC).", "Together these used 9.1 vCPU-minutes."]}}